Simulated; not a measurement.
{"step": "Ge–H + H on an anion → bare Ge + H₂, in a cell of charge +1", "site": "a dangling bond on Ge, backed by two Si and one Ge", "place": "1.4 Å into the Si₀.₂₅Ge₀.₇₅ from interface 1, relaxed Si₀.₂₅Ge₀.₇₅(001) under SiO₂", "stack": "SiO₂ on relaxed Si₀.₂₅Ge₀.₇₅(001)", "series": ["H that takes the H off one passivated site (at H107, a dangling bond on Ge, backed by two Si and one Ge) in a stack of SiO₂ on relaxed Si₀.₂₅Ge₀.₇₅(001), by that H", "the step X–H + H on an anion → bare X + H₂, in a cell of charge +1 (X is the site's own atom), at the dangling bonds in a stack of SiO₂ on relaxed Si₀.₂₅Ge₀.₇₅(001)", "X–H + H on an anion → bare X + H₂, in a cell of charge +1 (X is the site's own atom), at the dangling bond that H107 leaves in a stack of SiO₂ on relaxed Si₀.₇₅Ge₀.₂₅(001), and in stacks of the same bonding, by the channel's share of Ge"], "model": "The clean cell has 212 atoms and is 11.2 × 11.2 Å in the plane. It repeats 18 Å of Si₀.₂₅Ge₀.₇₅ and 12 Å of amorphous SiO₂, with no vacuum. In the plane the Si₀.₂₅Ge₀.₇₅ has r²SCAN's lattice constant (a = 5.611 Å). The alloy is ordered, but its atoms that bond to the film's anions are all Si, and those that bear H are Ge. Its band edges are those of a 16-atom cell of another order, which in r²SCAN lay within 0.06 eV (about 10% of the gap) of the mean of six random 64-atom ones. The film is one small, fully bonded network of about 2.2 g/cm³, which stands in for the glass. The channel's atoms with one, two and three bonds to O number 5, 2 and 1 at interface 1, and 4, 3 and 2 at interface 2. The cell has the bonds of a model of SiO₂ on relaxed Si₀.₅Ge₀.₅(001). That is one of 48 networks that were annealed by switching bonds under a model of springs, with four H atoms on chosen sorts of site. The learned potential PET-MAD relaxed the lowest, and r²SCAN chose among eight for a low energy, a clean gap, a small field in the channel and a usual density. The cell was aged until 47 anneals and pushes with PET-MAD proposed nothing that r²SCAN put 0.01 eV lower. r²SCAN then relaxed its atoms and its period. A real interface has many local structures, and this is only one. The alloy's order has two planes of pure Ge and two of half Ge in turn, which a trend with depth will follow.", "method": "Plane-wave PAW DFT in our DFT code, with waves that fade out about a cutoff of 510 eV and end at 561, the one k-point (¼, ¼, ¼) and 0.01 eV of Gaussian smearing. A model of springs sketched routes for this step, with its possible partners and the sides from which they meet. A learned potential followed those, and proposed 4 routes. The meta-GGA r²SCAN took a single point at each one's top, and relaxed the ends of each, with all atoms free in a fixed lattice. It ran a climbing-image nudged elastic band of five inner images on 1 of them. The screened hybrid HSE06 then relaxed that route's ends and band again. The values in the double range-separated hybrid HISS are single points on HSE06's structures. A charge's periodic images are removed by this study's own solution of Komsa and Pasquarello's model for layered dielectrics. A band edge is the bulk's in the same functional, lined up by the potential in its layer. Every functional's start, top and end were solved with a search for lower electronic states. This is one step at one site of one model, and another mechanism can be lower. The energies have no vibrations, tunnelling or temperature.", "known_errors": "Against 10 measured activation energies of H₂'s reaction with dangling bonds and of the H's loss, with zero-point terms, HSE06 was 0.35 eV off on average (16% of their size). That missed our marks, but beat predicting no change between like cases. The others' mean misses were: HISS 0.36 eV (17%), r²SCAN 0.39 eV (18%). At the Si and Ge of a channel, its barriers counted from H₂ in the gas were on average 0.33 eV too low (21%), and its energies to free an H atom 0.48 eV too high (18%). Some of the measured barriers count from H₂ dissolved in the oxide, which could move that first error by 0.1 eV (6%) either way. Those are all in Si, SiGe, SiC or SiO₂, and no other material's, passivant's or step's energy was checked. This stack's HSE06 barrier for electrons from Si₀.₂₅Ge₀.₇₅ into amorphous SiO₂, as a mean over its interfaces, is 0.81 eV (26%) under one laboratory's measurement. In 162 cases drawn at random, a wider search from another seed found a top over 0.1 eV lower in r²SCAN for 11, by up to 1.05 eV (65% of its barrier). In 124 cases, VASP's r²SCAN barrier on the same structures differed by 0.01 eV on average (0.9%). A site alone was relaxed once from the clean stack's structure, with no search for lower forms. ", "notes": ["In r²SCAN another route's start, with the reactants placed otherwise, lies 0.17 eV under this one's, so the barrier from there is that much higher."], "conventions": "The reaction energy is the end's less the start's. Each is this route's own local minimum, with the reactants or the products side by side, and their lowest form can lie well under it. Atoms keep their numbers in the clean stack, but for added ones and the site's own H, which follow those, and z runs across the layers. Each near atom is given in one periodic image, so a bond may cross the cell's edge. An IAO charge is an atom's charge in our DFT code's intrinsic atomic orbitals. This thin cell's gap is wider than the bulk's, so it can hold a carrier on atoms that it would leave in a thick layer.", "bonds_in_HSE06": {"broken": ["Ge100–H213", "O156–H214"], "formed": ["H213–H214"]}, "barrier_eV": {"HSE06": 0.15, "HISS": 0.25, "r²SCAN": 0.07}, "reverse_barrier_eV": {"HSE06": 0.42, "HISS": 0.45, "r²SCAN": 0.43}, "reaction_energy_eV": {"HSE06": -0.27, "HISS": -0.2, "r²SCAN": -0.36}, "eV over the neutral dangling bond alone, H₂ in the gas and a hole at the valence edge of Si₀.₂₅Ge₀.₇₅": {"start": {"HSE06": 0.44, "HISS": 0.23, "r²SCAN": 0.72}, "top": {"HSE06": 0.59, "HISS": 0.48, "r²SCAN": 0.79}, "end": {"HSE06": 0.17, "HISS": 0.03, "r²SCAN": 0.35}}, "agreement_of_the_functionals": {"spread_of_the_barrier": "0.18 eV, or 120% of HSE06's barrier", "all_give_the_reaction_energy_one_sign": true}, "paths": {"HSE06": {"distance_along_it_angstrom": [0.0, 0.53, 1.08, 1.47, 2.05, 2.53, 2.8], "uncorrected_energy_eV": [0.0, 0.17, -0.06, -0.15, -0.16, -0.17, -0.17], "lengths_angstrom": {"Ge100–H213": [1.58, 1.72, 1.95, 2.1, 2.37, 2.7, 2.91], "O156–H214": [1.01, 1.29, 1.78, 2.03, 2.11, 2.2, 2.26], "H213–H214": [1.34, 0.94, 0.77, 0.76, 0.76, 0.75, 0.75]}}, "r²SCAN": {"distance_along_it_angstrom": [0.0, 0.41, 1.01, 1.34, 1.83, 2.33, 2.84], "uncorrected_energy_eV": [0.0, 0.09, -0.13, -0.19, -0.23, -0.25, -0.26], "lengths_angstrom": {"Ge100–H213": [1.59, 1.7, 1.95, 2.09, 2.35, 2.68, 3.06], "O156–H214": [1.03, 1.27, 1.79, 1.99, 2.09, 2.18, 2.31], "H213–H214": [1.29, 0.96, 0.77, 0.76, 0.75, 0.75, 0.74]}}}, "hydrogen's_vibrations_in_r²SCAN": {"moving_atoms_with_all_others_held": ["H213", "H214"], "harmonic_modes_per_cm": {"start": [549, 673, 787, 1246, 1744, 2467], "top": ["253i", 476, 922, 1021, 1281, 1941], "end": [165, 217, 301, 446, 470, 4374]}, "zero_point_energy_to_add_eV": {"barrier": {"H": -0.113, "D": -0.08}, "reverse_barrier": {"H": -0.021, "D": -0.015}, "reaction_energy": {"H": -0.093, "D": -0.065}}}, "rates": {"about": "Estimates as (kT/h) exp(−barrier/kT), with any zero-point term above, and with no entropy or tunnelling. They are for atoms that already lie as at that end, so the supply of a reactant isn't in them. A barrier under 0.15 eV has none, nor has a path with no top between its ends, or an end that is held or that lies over a dip. The isotope ratio is from the harmonic partition functions of the modes above. An error of 0.1 eV is a factor of 18 at 125 °C, and of 6 at 400 °C.", "reverse at 125 °C": {"log10_per_second": {"HSE06": 7.9, "HISS": 7.5, "r²SCAN": 7.7}, "spread_in_decades": 0.4, "rate_over_that_with_D_for_every_moving_H": 2.5}, "reverse at 400 °C": {"log10_per_second": {"HSE06": 10.2, "HISS": 9.9, "r²SCAN": 10.1}, "spread_in_decades": 0.3, "rate_over_that_with_D_for_every_moving_H": 2.2}}, "electrons_in_HSE06": {"gap of Si₀.₂₅Ge₀.₇₅, eV": 0.83, "start": {"iao_charges": {"H213": -0.15, "H214": 0.39, "Ge100": 0.06, "O156": -0.75}}, "top": {"iao_charges": {"H213": -0.13, "H214": 0.28, "Ge100": 0.14, "O156": -0.82}}, "end": {"iao_charges": {"H213": 0.02, "H214": -0.01, "Ge100": 0.2, "O156": -0.92}, "localised orbitals over the valence edge of Si₀.₂₅Ge₀.₇₅": [{"eV": 0.3, "spin": "both", "filling": 0.0, "largest_shares": {"Ge100": 0.37}}]}}, "ends_in_HSE06": {"start": [{"atom": "H213", "bonds_angstrom": {"Ge100": 1.58}}, {"atom": "H214", "bonds_angstrom": {"O156": 1.013}}, {"atom": "Ge100", "bonds_angstrom": {"H213": 1.58, "Si92": 2.377, "Si97": 2.439, "Ge93": 2.459}, "bond_angles_degrees": [98.4, 103.9, 106.5, 109.4, 114.9, 120.8]}, {"atom": "O156", "bonds_angstrom": {"H214": 1.013, "Si124": 1.748, "Si123": 1.751}, "bond_angles_degrees": [112.4, 117.4, 121.2]}], "end": [{"atom": "H213", "bonds_angstrom": {"H214": 0.747}}, {"atom": "H214", "bonds_angstrom": {"H213": 0.747}}, {"atom": "Ge100", "bonds_angstrom": {"Si92": 2.365, "Ge93": 2.436, "Si97": 2.447}, "bond_angles_degrees": [108.4, 115.1, 128.6]}, {"atom": "O156", "bonds_angstrom": {"Si123": 1.628, "Si124": 1.635}, "bond_angles_degrees": [122.2]}]}, "near_atoms_in_HSE06_angstrom": {"start": {"H214": [0.19, 0.03, 0.33], "H213": [-0.56, 0.17, -0.78], "O156": [0.78, -0.23, 1.11], "Si123": [2.36, -0.79, 0.61], "Ge100": [-0.66, 0.52, -2.31], "Si124": [-0.01, -0.91, 2.52], "O201": [2.09, -1.36, -0.86], "O183": [-0.03, 2.91, -0.35], "O203": [-1.28, -0.03, 2.88], "O185": [-0.37, -2.38, 2.05], "O165": [-1.17, 2.31, 1.86], "Si117": [-1.46, 2.94, 0.41], "O195": [-2.55, 2.17, -0.51], "O151": [3.32, 0.47, 0.76], "O186": [2.7, -1.9, 1.71], "O162": [1.21, -0.95, 3.57], "Si132": [-1.83, 1.51, 3.08], "Ge93": [1.38, 1.49, -3.29], "Si97": [-2.39, 2.23, -2.17], "Si92": [-1.75, -1.32, -3.36], "O182": [-3.4, -2.19, -0.37], "Si139": [2.56, -1.86, 3.33], "Si99": [-3.59, -2.06, -2.02], "Ge82": [-0.07, 2.94, -4.71], "Ge83": [-3.01, 0.06, -4.86]}, "top, those over 0.1 Å from the start": {"H214": [0.0, 0.0, 0.0], "Si124": [-0.02, -0.89, 2.42]}, "end, those over 0.1 Å from the start": {"H214": [-1.04, -0.33, -0.12], "H213": [-1.78, -0.43, -0.15], "Si123": [2.25, -0.73, 0.67], "Ge100": [-0.72, 0.63, -2.64], "O162": [1.15, -1.08, 3.62]}}, "run_times": ["r²SCAN relaxation in our DFT code (212 atoms): 55 s on 16 vCPUs (AMD EPYC).", "r²SCAN single point with a search for lower states in our DFT code, 5 runs (211 to 213 atoms): 140 to 242 s each on 16 vCPUs (AMD EPYC, Intel Xeon, Intel Xeon 6975P-C).", "sketches of the reaction's routes from a model of springs: 5 s on 2 vCPUs (AMD EPYC).", "searches for saddles and their ends with a learned potential, and not DFT (213 atoms): 23 s on one shared H100.", "r²SCAN single point in our DFT code, 4 runs (213 atoms): 81 to 95 s each on 16 vCPUs (AMD EPYC 9755, Intel Xeon 6975P-C, Intel Xeon Platinum 8488C).", "r²SCAN relaxation of a reaction's end in our DFT code, 9 runs (211 to 213 atoms): 107 to 279 s each on 16 vCPUs (AMD EPYC, AMD EPYC 9755, Intel Xeon, Intel Xeon 6975P-C).", "r²SCAN elastic band in our DFT code (213 atoms): 1,434 s on 16 vCPUs (Intel Xeon).", "HSE06 relaxation in our DFT code (212 atoms): 328 s on 16 vCPUs (AMD EPYC).", "HSE06 single point with a search for lower states in our DFT code, 2 runs (211 to 212 atoms): 38 to 40 s each on one H200.", "HSE06 relaxation of a reaction's end in our DFT code, 2 runs (213 atoms): 419 to 456 s each on 16 vCPUs (AMD EPYC, Intel Xeon 6975P-C).", "HSE06 elastic band in our DFT code (213 atoms): 2,314 s on 32 vCPUs (AMD EPYC).", "HSE06 single point with a search for lower states in our DFT code, 3 runs (213 atoms): 1,020 to 1,179 s each on 32 vCPUs (AMD EPYC 9755, Intel Xeon).", "HSE06 relaxation of a reaction's end in our DFT code (211 atoms): 20 s on one H200.", "HISS single point with a search for lower states in our DFT code, 3 runs (213 atoms): 717 to 879 s each on 32 vCPUs (AMD EPYC).", "HISS single point with a search for lower states in our DFT code (212 atoms): 64 s on one H100.", "HISS single point with a search for lower states in our DFT code (211 atoms): 68 s on one H200.", "r²SCAN displacements of hydrogen in our DFT code, 3 runs (213 atoms): 435 to 835 s each on 16 vCPUs (AMD EPYC, Intel Xeon)."]}